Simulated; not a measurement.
{"formula": "Ce2PaO4Se", "space_group": "P4/mmm", "property": "electric field gradients and quadrupole couplings", "method": {"name": "r²SCAN+U (U = 1 eV on Ce)", "program": "dft", "known_error": "In our tests on 74 crystals, none a known magnet or with a U, 83 quadrupole couplings lay typically 10% from the measured ones, but small ones can be far off, and in four salts with nearly degenerate d orbitals Fe's Mössbauer splittings were mostly 1.6 to 3 times too large."}, "notes": ["The gradients are for atoms at rest. Vzz is the tensor's principal value of largest size. A coupling is the size of eQVzz/h, for the isotope's tabulated quadrupole moment Q (Stone, IAEA, INDC(NDS)-0833, 2021).", "Spin–orbit coupling is left out, which can move the gradients at and beside Ce and Pa. In our tests it moved some heavy elements' by next to nothing, and Bi's in Bi₂Se₃ by over half.", "The remaining notes are on the crystal's structure and ground state.", "Few compounds of Pa have been made, so a missing competing phase is likelier than usual.", "A partly filled 5f shell has several states in r²SCAN, and a calculation can end in one that is up to 0.1 eV per atom above the lowest, with another gap and another ranking of the magnetic orders.", "r²SCAN+U can choose the wrong magnetic order, or give one to a crystal that really has none."], "caution": "Some of these results are doubtful; see the notes after them.", "structure": {"cell": {"a": 3.929, "c": 9.074}, "sites": [["Ce", "2g", 0, 0, 0.2895], ["Pa", "1c", 0.5, 0.5, 0], ["O", "4i", 0, 0.5, 0.1494], ["Se", "1d", 0.5, 0.5, 0.5]], "relaxed_in": "r²SCAN+U (U = 1 eV on Ce)", "starting_structure": "a calculated one from the Alexandria database"}, "values": {"sites": {"Ce": {"Vzz_1e21_V_per_m2": null}, "Pa": {"Vzz_1e21_V_per_m2": null}, "O": {"Vzz_1e21_V_per_m2": 0.45, "asymmetry": 0.17, "isotope": "17O", "quadrupole_coupling_size_MHz": 0.28, "highest_NQR_line_MHz": 0.084}, "Se": {"Vzz_1e21_V_per_m2": -1.7, "asymmetry": 0.43}}}, "ground_state": {"method": "r²SCAN+U", "program": "dft", "energy_above_hull_meV_per_atom": 16, "magnetic_order": "ferromagnetic"}, "notes_on_the_results": {"notes": ["In 10²¹ V/m², Vzz comes out as +3.41 (asymmetry 0.23) at Ce and +12.4 (asymmetry 0.99) at Pa. That isn't given as a value, since the f shell may be partly filled, and this calculation can't be relied on for which of its orbitals are filled.", "By Löwdin's projections, O's p orbital along the axis of Vzz holds 1.62 electrons, and the two across it 1.62 each on average. These counts move charge from anions to cations, so they compare only between sites with like neighbours, and to about 0.03 electron. In our tests an imbalance of under 0.2 electron followed the gradient poorly.", "At Se, a coarser mesh of k-points may change the gradient by up to a quarter, or by 0.04 × 10²¹ V/m² where it is small.", "The gradients are those of the magnetic state, whose order, uneven filling of the orbitals or slight distortion can give a site a gradient or an asymmetry that the structure's symmetry forbids. Where it makes a site's atoms differ, the largest is given. Vzz runs from +0.33 to +0.45 at O and from −11.3 to +12.4 at Pa. An NQR line leaves out the hyperfine field of that order, which would split it.", "Where the asymmetry is near 1, Vzz's sign and axis say little.", "The remaining notes are on the crystal's structure and ground state.", "The ground state's moments on protactinium are the spins alone, without the orbital moments that spin–orbit coupling brings. The real moments on protactinium, and their order, may be quite different, or they may vanish.", "A distortion to a lower symmetry strains the crystal by up to 0.9% and shifts atoms by up to 0.06 Å, which is averaged out in the structure that is given.", "The electrons with a U may settle in several states, and this is the lowest that a search found in this cell.", "r²SCAN puts the filled 5f levels of protactinium too high and the empty ones too low, which can close a gap, and then makes its magnetic order unreliable. Such salts are usually insulators, so the real crystal may well have a gap.", "Spin–orbit coupling takes the ground state's density of states at the Fermi level from 0.26 to 0.32 per eV per atom."]}, "run_times": {"this_property": ["r²SCAN+U single point with electric field gradients, 2 runs (16 atoms, spin-polarised): 9.1 min (324 k-points) and 24 min (640 k-points) on 16 vCPUs (Intel Xeon).", "r²SCAN+U single point (16 atoms, 384 k-points, spin-polarised): 14 min on 16 vCPUs (Intel Xeon).", "Together these used 12 vCPU-hours."]}}